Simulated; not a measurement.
{"film": "amorphous In–Ga–Zn oxide (In:Ga:Zn = 1:3:2)", "defect": "one added H", "method": "Plane-wave PAW DFT in VASP 6.6.1, with the potentials In_d, Ga_d_GW, Zn, O and H, at 450 eV, in a periodic amorphous cell of about 72 metal atoms, made self-consistent at the one k-point (¼, ¼, ¼). Each run begins with a rough one in PBEsol, which in a charged cell gives a BRMIX warning, as it starts from neutral atoms. Every run is a single point at a structure that r²SCAN relaxed in our DFT code, in a cell that a learned potential had quenched. A defect's structure is a minimum from a search about one site. It needn't be the lowest there, nor its charge the stable one. The cell has one defect for about 100 O, and a uniform background cancels any charge. Its O are matched to the perfect film's by the least movement, which also names any vacant site, and a distance from the defect is from the nearest of that site and its H. r²SCAN and LAK are meta-GGAs, and HSE06 is a screened hybrid. A quadrupole coupling, as NMR sees it, is C_Q = eQV_zz/h, where V_zz is the largest principal value in size of the electric field gradient at the nucleus, with the atoms at rest and no spin. η is that tensor's asymmetry, from 0 to 1, and near 1 the sign of C_Q means little. Q is 2.85783 for ²H, −25.58 for ¹⁷O, 772 for ¹¹⁵In, 107 for ⁷¹Ga and 122 for ⁶⁷Zn, in mb (Pyykkö, Mol. Phys. 116, 1328, 2018), the last good to 8%. The cores are frozen, so their polarisation is left out. The atoms described are any H, any hydroxyl's O, the nearest metal to any H on metal and, where electrons are trapped, the nearby metal or pair of metals whose spheres gain most s electrons in r²SCAN. Beside an H, those must also match the metals that hold the electrons in our DFT code. If that leaves no O or no metal, the most changed one is added, which is that within 4 Å whose 1s level the defect moves most, up or down. In, Ga and Zn count as bonded to O within 2.65, 2.35 and 2.5 Å, and to H within 2.45, 2.2 and 2.25, and H to O within 1.3.", "film's_making": "The film is modelled by 8 cubic, periodic and stoichiometric cells of 168 atoms, with no surface and no hydrogen of their own. A learned potential cooled each from a melt, at 10 K/ps from 1,900 to 700 K, at no pressure. r²SCAN relaxed the cells to zero pressure, though a cube keeps a shear stress of about 1 GPa, and aged them: it put a vacancy (neutral, and +2) or a proton at each O, or a hydride beside each metal atom, relaxed, undid that and relaxed again, and kept any form that was over 0.04 eV lower with no O–O or metal–metal bond. A wider search can still find lower ones. A sputtered or ALD film isn't made so, and its structure may differ.", "known_errors": "Against PySCF's r²SCAN with all electrons in 11 small molecules, the gradients at In, Ga and Zn were on average 10 to 12% too small with the usual potentials, and 2 to 4% with semicore ones, which free the next s and p shells. With either they were about 4% too small at O, and 3% too large at H. In four cells of amorphous InGaZnO₄, semicore potentials raised In's by 10%, Ga's by 9% and Zn's by 4%. No value here is corrected for that. In five defects' cells with the usual potentials, a cutoff of 600 eV or four k-points moved an element's in r²SCAN by under 1% on average. No larger cell was tried, and no second code has repeated a film.", "lab_check": "Against seven measured couplings of Zn, Ga and O in crystalline oxides and hydroxides, r²SCAN's median miss was 20%, which misses our bar of 15%, LAK's 20% and HSE06's 18%. r²SCAN's were 20 to 26% too small at three Ga, 43% at the one Zn, and up to 17% too large at three O. With semicore potentials, which we tried afterwards, its median miss was 18%. We found none at In or H, or in a film.", "series": "Quadrupole couplings: added H atoms in amorphous In–Ga–Zn oxide (In:Ga:Zn = 1:3:2)", "cell": {"name": "cell 7, site 104", "atoms_with_no_defect": "In12 Ga36 Zn24 O96", "side_Å": 12.93, "film's_density_g/cm³": 5.48}, "charge": "−1", "hydrogen_is": "a hydroxyl", "atoms_within_4_Å_of_the_defect_or_described_below,_by_their_numbers_in_this_cell,_xyz_in_Å": "H 168: 0.00 0.00 0.00; O 91: -0.08 -0.69 0.70; O 109: 0.11 1.21 -1.08; Ga 42: -1.71 1.04 -1.34; Ga 26: -1.88 -1.17 1.12; Zn 62: 1.42 0.40 2.20; O 103: -2.53 -0.52 -0.73; Zn 66: 2.01 1.26 -1.29; In 11: 1.83 -2.15 0.32; In 0: -0.11 2.85 0.41; O 102: 2.67 0.90 0.65; O 90: 0.24 1.97 2.21; O 81: -2.13 2.38 -0.15; O 104: -0.37 -1.40 -2.91; O 78: -2.35 0.30 2.30; O 163: 1.75 -1.62 2.32; Ga 32: 1.12 -2.29 -2.14; O 85: -1.24 -2.80 1.74; Zn 56: -2.25 -1.78 -2.36; Zn 60: -1.10 1.30 3.42; O 95: 1.81 3.32 -0.54; Zn 59: -3.23 1.95 1.31", "about_this_form": ["Its H is bonded as at charge +1, and metals nearby trap the two further electrons. Except in Ga-rich films with no In, such forms nearly always lie over their site's form at +1 in HSE06, even with the Fermi level at the conduction edge."], "nuclei": [{"nucleus": "²H of atom 168", "is": "a hydroxyl's H", "neighbours_(and_how_many_O_each_metal_has)": "nearest O at 0.988 and 1.63 Å; its O has Ga at 1.91 Å (5 O), Zn at 2.38 Å (5 O), In at 2.44 Å (4 O)", "C_Q_MHz": {"r²SCAN": 0.213, "LAK": 0.211, "HSE06": 0.214}, "η": {"r²SCAN": 0.1, "LAK": 0.1, "HSE06": 0.1}}, {"nucleus": "¹⁷O of atom 91", "is": "a hydroxyl's O", "neighbours_(and_how_many_O_each_metal_has)": "Ga at 1.91 Å (5 O), Zn at 2.38 Å (5 O), In at 2.44 Å (4 O); H at 0.988 Å", "from_the_defect_Å": 0.99, "in_the_perfect_film": "Ga at 1.80 Å (4 O), In at 2.02 Å (4 O), Zn at 2.02 Å (4 O)", "moved_from_there_Å": 2.41, "in_the_perfect_film_in_r²SCAN": {"C_Q_MHz": 5.37, "η": 0.11}, "C_Q_MHz": {"r²SCAN": -4.52, "LAK": -4.74, "HSE06": 4.66}, "η": {"r²SCAN": 0.99, "LAK": 0.89, "HSE06": 0.98}}, {"nucleus": "¹¹⁵In of atom 11", "is": "a metal with a share of the trapped electrons", "neighbours": "O at 2.07, 2.20, 2.28 and 2.44 Å; nearest metal Ga at 2.57 Å", "from_the_defect_Å": 2.84, "in_the_perfect_film": "O at 2.02, 2.04, 2.05 and 2.08 Å; nearest metal Zn at 2.87 Å", "moved_from_there_Å": 0.58, "s_electrons_gained_in_r²SCAN": 0.1, "in_the_perfect_film_in_r²SCAN": {"C_Q_MHz": 106, "η": 0.62}, "C_Q_MHz": {"r²SCAN": -508, "LAK": -517, "HSE06": -539}, "η": {"r²SCAN": 0.12, "LAK": 0.12, "HSE06": 0.12}}, {"nucleus": "⁷¹Ga of atom 32", "is": "a metal with a share of the trapped electrons", "neighbours": "O at 1.85, 1.87 and 1.90 Å; nearest metal In at 2.57 Å", "from_the_defect_Å": 3.33, "in_the_perfect_film": "O at 1.80, 1.83, 1.84 and 1.85 Å; nearest metal Ga at 2.85 Å", "moved_from_there_Å": 0.29, "s_electrons_gained_in_r²SCAN": 0.08, "in_the_perfect_film_in_r²SCAN": {"C_Q_MHz": -9.0, "η": 0.66}, "C_Q_MHz": {"r²SCAN": -15.8, "LAK": -17.3, "HSE06": -16.5}, "η": {"r²SCAN": 0.27, "LAK": 0.26, "HSE06": 0.27}}], "other_atoms_within_4_Å": {"columns": "the atom (and its neighbours), its distance from the defect in Å, C_Q in MHz in the perfect film in r²SCAN, the same here in r²SCAN, LAK and HSE06, and η here in r²SCAN", "rows": ["O 109 (InGaZn) 1.63 4.69 -4.62 -4.38 -4.73 0.77", "Ga 42 (4 O) 2.41 10.5 -5.5 -5.7 -5.9 0.20", "Ga 26 (5 O, was 4 O) 2.48 -13.7 20.4 20.4 21.1 0.07", "Zn 62 (5 O, was 4 O) 2.65 -16.8 17.4 17.6 17.6 0.79", "O 103 (Ga2Zn2, was Ga2Zn) 2.68 4.99 -2.99 -2.87 -3.12 0.18", "Zn 66 (4 O) 2.70 -21.3 -29.3 -29.8 -30.5 0.73", "In 0 (5 O) 2.88 -95 80 80 88 0.79", "O 102 (Zn4) 2.89 -1.82 -2.15 -2.05 -2.17 0.71", "O 90 (InZn2) 2.97 4.78 -4.71 -4.38 -4.95 0.99", "O 81 (InGaZn) 3.20 3.38 3.17 2.98 3.32 0.30", "O 104 (Ga2Zn) 3.25 5.46 5.45 5.06 5.67 0.35", "O 78 (InGaZn2) 3.30 -3.08 -2.09 -2.02 -2.15 0.65", "O 163 (InZn3) 3.32 -2.38 2.88 2.65 3.02 0.53", "O 85 (InGaZn) 3.52 4.76 4.27 3.86 4.53 0.62", "Zn 56 (4 O) 3.71 -15.4 -16.0 -16.2 -16.7 0.53", "Zn 60 (4 O) 3.82 24.3 26.8 27.2 27.1 0.14", "O 95 (In2Zn2, was In2Zn) 3.82 6.17 3.82 3.55 4.01 0.61", "Zn 59 (4 O) 3.99 29.6 23.5 24.1 24.2 0.47"]}, "run_times": ["r²SCAN ground state, with core levels and field gradients, in VASP, 2 runs (168 to 169 atoms): 560 to 778 s each on 16 vCPUs (Intel Xeon).", "LAK ground state, with core levels and field gradients, in VASP (169 atoms): 837 s on 16 vCPUs (AMD EPYC).", "HSE06 ground state, with core levels and field gradients, in VASP (169 atoms): 2,868 s on 16 vCPUs (AMD EPYC)."]}